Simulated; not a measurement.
{"formula": "Sr2Pd2In", "space_group": "C2/c", "property": "pair of antisites", "of": {"defect": "In and Pd on each other's sites", "charge": 0}, "method": {"name": "r²SCAN supercell, relaxed in a fixed cell", "program": "dft", "known_error": "It wasn't checked against measurement; in our tests larger cells changed it by up to 0.52 eV, and may change it by more where the two atoms aren't neighbours or leave their sites."}, "notes": ["Two nearby atoms of unlike elements, from among In, Pd and Sr, were exchanged in a supercell of 60 atoms that repeats every 10.5 Å, and all atoms were relaxed in the fixed cell."], "caution": "The crystal's structure or ground state is in some doubt; see the notes after the results.", "values": {"energy_to_exchange_two_nearby_atoms_eV": 1.03}, "structure": {"cell": {"a": 10.469, "b": 6.052, "c": 8.35, "beta": 103.7}, "sites": [["Sr", "8f", 0.1484, 0.1409, 0.1474], ["Pd", "8f", 0.1338, 0.3634, 0.503], ["In", "4e", 0, 0.6332, 0.25]], "relaxed_in": "r²SCAN", "starting_structure": "a measured one from the Crystallography Open Database"}, "ground_state": {"method": "r²SCAN", "program": "dft", "energy_above_hull_meV_per_atom": 0, "magnetic_order": "none"}, "notes_on_the_results": {"notes": ["The cheapest pair that stays exchanged is In–Pd (2.75 Å), whose exchange takes 1.03 eV.", "The mean distance to the atoms that were nearest to each site goes from 2.76 to 2.80 Å with Pd on In's site (3 Pd and 1 In, which end at 2.69 to 2.90 Å) and from 2.78 to 2.81 Å with In on Pd's site (2 Pd and 1 In, which end at 2.69 to 2.95 Å).", "A learned potential (PET-OMat) gave DFT its first guesses, and found no other low minimum by pushing the atoms around this pair, leaving aside any in which it goes back. Also relaxed: In–Pd (2.77 Å), 0.18 eV higher; In–Sr (3.64 Å), 1.13 eV higher; In–Sr (3.56 Å), 1.23 eV higher; In–Sr (3.58 Å), 1.26 eV higher. That comparison is only on the relaxation's coarser k-points. Pd–Sr (3.30 Å), Pd–Sr (3.25 Å) and Pd–Sr (3.27 Å) don't count, since on relaxing one of the two atoms goes back to its own site. Further pairs were relaxed only with that potential, which puts Pd–Sr (3.22 Å) and Pd–Sr (3.31 Å) higher, though it can misrank them.", "The remaining notes are on the crystal's structure and ground state.", "Learned potentials relaxed some other structures of this formula and put them higher, and DFT didn't calculate them, so one may still be lower."]}, "run_times": {"this_property": ["The learned potential PET-OMat, relaxations of a supercell with an antisite pair (60 atoms, 10 defect positions): 40 s on 16 vCPUs (AMD EPYC).", "r²SCAN relaxation in a fixed cell, 9 runs (60 atoms, 12 k-points): from 40 s (4 steps) to 4.1 min (18 steps) on 16 vCPUs, summing to 18 min.", "r²SCAN single point, 18 runs: from 28 s (10 atoms, 576 k-points) to 7.1 min (60 atoms, 96 k-points) on 16 vCPUs, summing to 54 min.", "r²SCAN single point (10 atoms, 72 k-points): 14 s on 4 vCPUs (Intel Xeon).", "Together these used 20 vCPU-hours.", "Its runs, timed or not, include those on the perfect crystal."]}}